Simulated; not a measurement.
{"formula": "Sr3(BH4)3(BO3)", "space_group": "Cmc2_1", "property": "relaxed structure and formation energy", "method": {"name": "r²SCAN", "program": "dft", "known_error": "On compounds other than oxides and halides in our tests, it missed measured formation enthalpies by 0.06 eV per atom and volumes by 1.6% on average. Its competing phases and elements may have used any of our builds. Put on one zero, their energies agreed within 0.13 meV per atom in nine of ten, but about one magnetic run in fifty ended in another state."}, "notes": ["A learned potential took the relaxation's first steps, and DFT finished it. No distortion of lower symmetry was looked for, except any that an order of spins or orbitals brings, so the crystal may be unstable against one.", "The hull is built from a list of measured and predicted phases of these elements, in the same method. Most of those were relaxed by a learned potential and then loosely by DFT, which in a few left the potential's cell as it was.", "The formation energy leaves out zero-point energy, which matters with so much hydrogen.", "A label such as Sr1 counts that element's sites, in the structure's order.", "Our list of phases has no other structure of this formula, so none was compared.", "The gap in r²SCAN is typically 20 to 30% too narrow, by our tests."], "values": {"formation_energy_eV_per_atom": -1.111, "energy_above_hull_meV_per_atom": 0, "cohesive_energy_eV_per_atom": 4.14, "band_gap_eV": 4.93, "gap_is_direct": true, "least_direct_gap_eV": 4.93, "density_g_per_cm3": 2.49, "volume_Å3_per_atom": 11.12, "magnetic_order": "none", "dimensions_of_bonding": 3, "is_polar": true, "nearest_neighbours_Å": {"H–B": 1.22, "B–O": 1.38, "Sr–O": 2.44}, "neighbours": {"Sr1 and Sr2": "3 O at 2.44 to 2.55 Å and 8 H at 2.57 to 2.83 Å", "H1, H2, H3, H4, H5, H6 and H7": "1 B at 1.22 to 1.23 Å and 2 Sr at 2.57 to 2.83 Å", "B1": "3 O at 1.38 Å", "B2 and B3": "4 H at 1.22 to 1.23 Å", "O1 and O2": "1 B at 1.38 Å and 3 Sr at 2.44 to 2.55 Å"}, "shortest_distances_of_other_pairs_Å": {"Sr–B": 2.86}, "lowest_mixture_of_other_formulas": [{"formula": "Sr(BH4)2", "space_group": "Fddd", "share_of_atoms": 0.75, "formation_energy_eV_per_atom": -0.427, "structure_is_by_analogy": true}, {"formula": "Sr3(BO3)2", "space_group": "R-3c", "share_of_atoms": 0.25, "formation_energy_eV_per_atom": -3.097, "structure_is_from": "the Materials Project"}], "energy_above_that_mixture_meV_per_atom": -16}, "structure": {"cell": {"a": 9.384, "b": 8.397, "c": 12.416}, "sites": [["Sr", "4a", 0, 0.0679, 0], ["Sr", "8b", 0.2331, 0.2225, 0.2673], ["H", "4a", 0, 0.3632, 0.7953], ["H", "4a", 0, 0.407, 0.3294], ["H", "8b", 0.1041, 0.4868, 0.1979], ["H", "8b", 0.1249, 0.2325, 0.4575], ["H", "8b", 0.1682, 0.3279, 0.9771], ["H", "8b", 0.1904, 0.1249, 0.5912], ["H", "8b", 0.2403, 0.3518, 0.5608], ["B", "4a", 0, 0.0022, 0.2747], ["B", "4a", 0, 0.4971, 0.7556], ["B", "8b", 0.2233, 0.2205, 0.521], ["O", "4a", 0, 0.1159, 0.1943], ["O", "8b", 0.127, 0.0452, 0.8204]], "relaxed_in": "r²SCAN", "before_relaxation": {"source": "a guess, made by putting other elements into another crystal's structure, and relaxing or resizing it with learned potentials", "space_group": "Cmc2_1", "cell": {"a": 9.369, "b": 8.399, "c": 12.393}, "sites": [["Sr", "4a", 0, 0.0658, 0], ["Sr", "8b", 0.2346, 0.2225, 0.2664], ["H", "4a", 0, 0.3615, 0.7955], ["H", "4a", 0, 0.4085, 0.3291], ["H", "8b", 0.104, 0.4879, 0.1974], ["H", "8b", 0.1254, 0.2319, 0.4572], ["H", "8b", 0.1676, 0.3278, 0.9796], ["H", "8b", 0.1883, 0.1263, 0.5926], ["H", "8b", 0.239, 0.353, 0.5611], ["B", "4a", 0, 0.0037, 0.2749], ["B", "4a", 0, 0.4954, 0.7555], ["B", "8b", 0.2227, 0.2211, 0.5221], ["O", "4a", 0, 0.1177, 0.1946], ["O", "8b", 0.1272, 0.0436, 0.8206]]}}, "notes_on_the_results": {"notes": ["Through its 8 H and 3 O, each Sr shares edges with 6 Sr and 5 B, and corners with 2 Sr and 1 B. Through its 3 O, B1 shares edges with 3 Sr, and corners with 3 Sr. Through their 4 H, B2 and B3 each share edges with 4 Sr.", "The formation energy is relative to fcc Sr (ferromagnetic in r²SCAN, unlike the real metal; the moments lower that metal by about 8 meV per Sr atom), H₂ molecules, α-rhombohedral B and O₂ molecules.", "The relaxed crystal is itself among the listed phases, one built by analogy with a form of Ca₃H₁₂B₄O₃.", "No moments survive from a start with parallel spins.", "The band gap is direct, at Γ."]}, "run_times": {"relaxation_and_ground_state": ["The learned potential PET-MAD, first guess at the structure, which DFT may not use (44 atoms): 19 s on 4 vCPUs (Intel Xeon).", "r²SCAN single point, 2 runs (44 atoms): 14 s (18 k-points, spin-polarised) and 15 s (96 k-points) on 16 vCPUs (AMD EPYC).", "r²SCAN relaxation (44 atoms, 18 k-points, 5 steps): 12 s on 16 vCPUs (AMD EPYC).", "r²SCAN single point with band energies (44 atoms, 18 k-points, bands at 41 k-points): 15 s on 16 vCPUs (AMD EPYC).", "r²SCAN single point with band energies (44 atoms, 18 k-points, bands at 4 k-points): 23 s on 4 vCPUs (Intel Xeon).", "Together these used 18 vCPU-minutes."]}}